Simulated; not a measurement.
{"formula": "Tl2PaTe3O12", "space_group": "R-3m", "property": "relaxed structure and formation energy", "method": {"name": "r²SCAN", "program": "dft", "known_error": "On compounds of Pa to Cm in our tests, with or without rVV10, it missed over 50 measured formation enthalpies by 0.07 to 0.08 eV per atom and 147 volumes by 2.2% on average. Its competing phases and elements may have used any of our builds. Put on one zero, their energies agreed within 0.13 meV per atom in nine of ten, but about one magnetic run in fifty ended in another state."}, "notes": ["A learned potential took the relaxation's first steps, and DFT finished it. No distortion of lower symmetry was looked for, except any that an order of spins or orbitals brings, so the crystal may be unstable against one.", "The values with spin–orbit coupling rest on a further run, with no atom moved. All the others leave it out. With Pa to Cm we haven't tested the coupling's effect on the formation energy against measurement, and it can differ much between functionals and between programs.", "The hull is built from a list of measured and predicted phases of these elements, in the same method. Most of those were relaxed by a learned potential and then loosely by DFT, which in a few left the potential's cell as it was.", "In our tests the cohesive energies of Th to Cm missed by up to 1 eV per atom.", "Without spin–orbit coupling, which lowers free atoms of Tl, Pb, Bi and Po, the cohesive energy is too high.", "The states at the Fermi level are averaged over about 0.1 eV.", "A label such as O1 counts that element's sites, in the structure's order.", "Our list of phases has no other structure of this formula, so none was compared.", "Few compounds of Pa have been made, so a missing competing phase is likelier than usual.", "Protactinium has no stable isotope, so this crystal is radioactive."], "caution": "Some of these results are doubtful; see the notes after them.", "values": {"formation_energy_eV_per_atom": -1.545, "energy_above_hull_meV_per_atom": 24, "cohesive_energy_eV_per_atom": 4.4, "band_gap_eV": 0.0, "states_at_fermi_level_per_eV_per_atom": 0.09, "unenhanced_sommerfeld_coefficient_mJ_per_K2_per_mol_of_atoms": 0.21, "density_g_per_cm3": 6.77, "volume_Å3_per_atom": 16.56, "magnetic_order": "none", "formation_energy_with_spin_orbit_eV_per_atom": -1.516, "band_gap_with_spin_orbit_eV": 0.0, "states_at_fermi_level_with_spin_orbit_per_eV_per_atom": 0.09, "dimensions_of_bonding": 3, "is_polar": false, "nearest_neighbours_Å": {"Te–O": 1.93, "Pa–O": 2.17, "Tl–O": 3.06}, "neighbours": {"Tl": "9 O (3 at 3.06, 3 at 3.45 and 3 at 3.53 Å) [6 more O at 3.70 Å]", "Pa": "6 O at 2.17 Å [PaO₆ octahedron]", "Te": "6 O (2 at 1.93 and 4 at 1.96 Å) [TeO₆ octahedron, angles 85 to 95°]", "O1": "2 Te at 1.96 Å (139° apart) and 2 Tl at 3.06 and 3.45 Å", "O2": "1 Te at 1.93 Å, 1 Pa at 2.17 Å and 1 Tl at 3.53 Å"}, "shortest_distances_of_other_pairs_Å": {"Tl–Tl": 3.96}, "lowest_mixture_of_other_formulas": [{"formula": "TlTe2O6", "space_group": "C2/m", "share_of_atoms": 0.5, "formation_energy_eV_per_atom": -1.019, "structure_is_by_analogy": true}, {"formula": "Pa2TeO8", "space_group": "C2/m", "share_of_atoms": 0.306, "formation_energy_eV_per_atom": -2.825, "structure_is_from": "Alexandria"}, {"formula": "Tl2TeO4", "space_group": "C2/c", "share_of_atoms": 0.194, "formation_energy_eV_per_atom": -1.008, "structure_is_from": "our own calculations"}], "energy_above_that_mixture_meV_per_atom": 24}, "structure": {"cell": {"a": 7.352, "c": 19.101}, "sites": [["Tl", "6c", 0, 0, 0.3962], ["Pa", "3a", 0, 0, 0], ["Te", "9d", 0.5, 0, 0.5], ["O", "18h", 0.1313, 0.8687, 0.1833], ["O", "18h", 0.1366, 0.8634, 0.9325]], "relaxed_in": "r²SCAN", "before_relaxation": {"source": "a calculated one from the Alexandria database", "space_group": "R-3m", "cell": {"a": 7.441, "c": 19.264}, "sites": [["Tl", "6c", 0, 0, 0.3939], ["Pa", "3a", 0, 0, 0], ["Te", "9d", 0.5, 0, 0.5], ["O", "18h", 0.1323, 0.8677, 0.1846], ["O", "18h", 0.1354, 0.8646, 0.933]]}}, "notes_on_the_results": {"notes": ["Through its 9 O, Tl shares a face with 1 Tl, edges with 6 Te, and corners with 3 Pa and 3 Te. Through its 6 O, Pa shares corners with 6 Tl and 6 Te. Through its 6 O, Te shares edges with 4 Tl, and corners with 2 Tl, 2 Pa and 4 Te (Te–O–Te 139°).", "The formation energy is relative to hcp Tl, tetragonal Pa, trigonal Te and O₂ molecules.", "No moments survive from a start with parallel spins.", "Its Fermi level lies about 0.6 eV above a gap of about 1.9 eV, with 1 electron between them for every 18 atoms.", "By the formula's charges, its Te has a partly filled s shell, so in the real crystal those ions may split into two valences and open a gap. In our tests BaBiO₃, SrBiO₃ and BiO₂ were metals with one Bi site, but had gaps in lower forms with two."]}, "run_times": {"relaxation_and_ground_state": ["The learned potential PET-MAD, first guess at the structure, which DFT may not use (18 atoms): 10 s on 4 vCPUs (Intel Xeon).", "r²SCAN single point, 3 runs (18 atoms): from 14 s (98 k-points, light settings) to 36 s (98 k-points, spin-polarised, light settings) on 4 vCPUs (Intel Xeon), summing to 75 s.", "r²SCAN relaxation, 2 runs (18 atoms): 8 s (5×5×5 k-mesh, 7 steps) and 8 s (7×7×7 k-mesh, 2 steps) on 16 vCPUs (AMD EPYC).", "r²SCAN single point with band energies (18 atoms, 162 k-points, bands at 101 k-points): 9 s on 16 vCPUs (AMD EPYC).", "r²SCAN single point with density of states (18 atoms, 4×4×4 k-mesh, 8×8×8 k-mesh for the density of states): 10 s on 16 vCPUs (Intel Xeon).", "r²SCAN+SOC single point with density of states (18 atoms, 4×4×4 k-mesh, 8×8×8 k-mesh for the density of states): 46 s on 16 vCPUs (Intel Xeon).", "Together these used 27 vCPU-minutes."]}}